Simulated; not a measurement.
{"formula": "Y8NiZn2", "space_group": "C2/m", "property": "a calculation that gave no result", "of": {"calculation": "the spins' linear response", "settings": {"transition": "Néel", "functional": "r2SCAN"}}, "method": {"name": "the spins' linear response, for the crystal as relaxed in r²SCAN", "program": "dft"}, "notes": ["The remaining notes are on the crystal's structure and ground state.", "r²SCAN can give a metal moments that are too large, or that the real one lacks, and can choose the wrong order."], "structure": {"cell": {"a": 17.726, "b": 5.118, "c": 6.736, "beta": 106.8}, "sites": [["Y", "4i", 0.0886, 0, 0.4396], ["Y", "4i", 0.1612, 0, 0.9718], ["Y", "4i", 0.2991, 0, 0.6775], ["Y", "4i", 0.4718, 0, 0.2085], ["Ni", "2a", 0, 0, 0], ["Zn", "4i", 0.3152, 0, 0.2713]], "relaxed_in": "r²SCAN", "starting_structure": "a calculated one from the Alexandria database"}, "ground_state": {"method": "r²SCAN", "program": "dft", "energy_above_hull_meV_per_atom": 61, "magnetic_order": "antiferromagnetic"}, "notes_on_the_results": {"notes": ["The calculation in r²SCAN gave no ordering temperature. The response couldn't be completed, as happens where a moment dies on the finer mesh or the state is unstable, so there are no values."]}, "run_times": {"this_calculation": ["r²SCAN single point (22 atoms, 32 k-points, spin-polarised, light settings): 9 s on 16 vCPUs (AMD EPYC).", "r²SCAN single point with exchange couplings, stopped by an error (22 atoms, 168 k-points, spin-polarised): 30 min on 32 vCPUs (Intel Xeon).", "Together these used 16 vCPU-hours."]}}